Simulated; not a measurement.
{"formula": "Rh", "space_group": "Fm-3m", "property": "dilute substitutional solute", "of": {"solute": "Sn"}, "method": {"name": "r²SCAN supercell, relaxed in a fixed cell and corrected for its strain", "program": "dft", "known_error": "In pure non-magnetic metals, plain r²SCAN missed 22 measured heats of solution by 0.13 eV on average and up to 0.5, 32 changes of volume by 0.6 Å³ and up to 3.8, with transition metals' the worst, and 18 bindings with a vacancy by 0.07 eV and up to 0.2, and all three heats at saturation were 0.3 to 0.7 eV too high."}, "notes": ["One atom of Sn took the place of one of Rh in a supercell of 48 atoms that repeats every 9.3 Å, and the atoms were relaxed in the fixed cell.", "No site between the atoms was calculated. Each relaxation kept its starting symmetry, so a lower form with less would have been missed. Zero-point motion and the entropy of vibrations are left out."], "values": {"replaces": "Rh", "heat_of_solution_from_its_element_eV": -0.73, "heat_of_solution_at_saturation_eV": 0.42, "change_of_volume_Å3_per_solute_atom": 5.4, "strongest_binding_with_a_neighbouring_vacancy_eV": 0.2}, "structure": {"cell": {"a": 3.8}, "sites": [["Rh", "4a", 0, 0, 0]], "relaxed_in": "r²SCAN", "starting_structure": "a measured one from the Crystallography Open Database"}, "ground_state": {"method": "r²SCAN", "program": "dft", "energy_above_hull_meV_per_atom": 0, "magnetic_order": "none"}, "notes_on_the_results": {"notes": ["Its heat of solution is −0.73 eV, counted from grey Sn (space group Fd-3m), so dissolving it gives off heat. At saturation the heat is 0.42 eV, with a chemical potential, counted from the element at 0 K, of −1.16 eV for Sn, in equilibrium with solid Rh₃Sn from our own calculations. That heat depends on how stable solid Rh₃Sn really is, for which only a predicted structure was used. The higher that is, the less dissolves. r²SCAN puts grey tin about 0.1 eV too low beside the metal, which raises a heat that is counted from it.", "Relaxing moves the nearest atoms: 12 Rh by 0.04 Å outwards on average. By the cell's stress and the host's bulk modulus, each atom of Sn would swell the crystal by 5.4 Å³, or 39% of a mean atom's volume. For the fixed cell's strain, 0.03 eV has been taken off its energy there. No moment was put on the solute.", "Its binding energy with a vacancy of Rh at 2.69 Å is 0.20 eV, so they attract. There the Sn moves 0.14 Å towards the empty site. That is counted from the solute and the vacancy in cells of their own, with every cell corrected for its strain."]}, "run_times": {"this_property": ["Choice of a supercell: 4 s on 16 vCPUs (AMD EPYC).", "r²SCAN single point, 3 runs (1 atom, 12,096 k-points): 37 to 44 s each on 4 vCPUs (AMD EPYC), summing to 2.0 min.", "r²SCAN single point, 6 runs: from 55 s (48 atoms, 3×3×3 k-mesh, spin-polarised) to 4.3 min (47 atoms, 252 k-points) on 16 vCPUs (AMD EPYC), summing to 14 min.", "r²SCAN relaxation in a fixed cell, 6 runs (3×3×3 k-mesh): from 27 s to 90 s (both of those: 48 atoms, 4 steps) on 16 vCPUs (AMD EPYC), summing to 4.9 min.", "Together these used 5.2 vCPU-hours.", "Its runs, timed or not, include those on the perfect crystal, but not any shared ones behind its elements' energies and its competing phases."]}}